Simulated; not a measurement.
{"formula": "Mn6FePt", "space_group": "P4/mmm", "property": "magnetic moments under pressure", "method": {"name": "r²SCAN, from cells of slightly less and more volume with the shape and atoms relaxed, at 0 K", "program": "dft", "known_error": "In our tests of r²SCAN on three strongly magnetic metals, the net moment's fall with pressure was within 12% of the measured one in two of them, but three times too small in YFe₂, and in 29 crystals whose d ln m/d ln V was 1 or more, another meta-GGA found no magnetic order in half, and typically differed by a factor of two in the rest."}, "notes": ["r²SCAN can give V, Cr or Mn moments that are too large, or that the real metal lacks, and may then make it far too soft. In one test, on ten metals in which a third or more of the atoms were of those elements and had at least 1 μB, three bulk moduli were 24 to 43% below the measured ones, and the rest within 18%.", "The values leave out spin–orbit coupling.", "The remaining notes are on the crystal's structure and ground state.", "r²SCAN puts the magnetic metals Cr, Fe and Co too low in energy beside many of their compounds, so one that has been made can seem unstable, most of all where that element is among its competing phases.", "r²SCAN can give a metal moments that are too large, or that the real one lacks, and can choose the wrong order.", "r²SCAN's large moments on Mn made several metals' volumes over 5% too large in our tests."], "caution": "The crystal's structure or ground state is in some doubt; see the notes after the results.", "structure": {"cell": {"a": 3.744, "c": 8.001}, "sites": [["Mn", "1a", 0, 0, 0], ["Mn", "1b", 0, 0, 0.5], ["Mn", "4i", 0, 0.5, 0.2486], ["Fe", "1c", 0.5, 0.5, 0], ["Pt", "1d", 0.5, 0.5, 0.5]], "relaxed_in": "r²SCAN", "starting_structure": "a calculated one from the Alexandria database"}, "values": {"log_moment_slope_with_log_volume": 0.63, "hydrostatic_bulk_modulus_GPa": 110}, "ground_state": {"method": "r²SCAN", "program": "dft", "energy_above_hull_meV_per_atom": 45, "magnetic_order": "ferrimagnetic", "kind_of_order_is_decided_in_this_method": false}, "notes_on_the_results": {"notes": ["With 2% less and more volume (steps of 0.02 in ln V), and the shape and atoms relaxed, in the same magnetic order, the pressure changes by +2.31 and −2.10 GPa, which is a bulk modulus of 110 GPa. Each 1% of volume changes a by 0.32% and c by 0.36%.", "The integral of the spin density's size, which is 3.27 μB per atom, changes by −1.28% when squeezed and by +1.24% when stretched, so d ln m/d ln V is 0.63. The net moment changes by −0.078 and +0.084 μB per formula unit.", "The remaining notes are on the crystal's structure and ground state.", "The magnetic order is undecided, since the lowest states are too close to rank with confidence.", "A non-collinear magnetic order, of which none was calculated, is likely to be lower."]}, "run_times": {"this_property": ["r²SCAN relaxation in a fixed cell, 7 runs (8 atoms, 768 k-points, spin-polarised): from 12 s (1 step) to 52 s (4 steps) on 16 vCPUs, summing to 3.5 min."]}}